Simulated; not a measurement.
{"formula": "CsLiNbCl6", "space_group": "P-31c", "property": "relaxed structure and formation energy", "method": {"name": "r²SCAN+rVV10", "program": "dft"}, "notes": ["A learned potential took the relaxation's first steps, and DFT finished it. No distortion of lower symmetry was looked for, except any that an order of spins or orbitals brings, so the crystal may be unstable against one.", "The hull is built from a list of measured and predicted phases of these elements, in the same method. Most of those were relaxed by a learned potential and then loosely by DFT, which in a few left the potential's cell as it was.", "In our tests the cohesive energies of 22 transition metals missed by 0.4 eV per atom on average, and a compound carries its elements' errors in proportion.", "The formation energy is relative to bcc Cs, bcc Li, bcc Nb and Cl₂ molecules.", "Our list of phases has no other structure of this formula, so none was compared.", "Without a U, the gap in r²SCAN+rVV10 of a compound with moments on an open d shell can be several times too narrow.", "r²SCAN+rVV10 can choose the wrong magnetic order, or give one to a crystal that really has none."], "caution": "Some of these results are doubtful; see the notes after them.", "values": {"formation_energy_eV_per_atom": -1.884, "energy_above_hull_meV_per_atom": 68, "cohesive_energy_eV_per_atom": 3.78, "band_gap_eV": 0.5, "gap_is_direct": false, "least_direct_gap_eV": 0.51, "density_g_per_cm3": 2.67, "volume_Å3_per_atom": 30.81, "magnetic_order": "ferromagnetic", "kind_of_order_is_decided_in_this_method": false, "net_moment_μB_per_formula_unit": 1.0, "dimensions_of_bonding": 3, "is_polar": false, "nearest_neighbours_Å": {"Nb–Cl": 2.42, "Li–Cl": 2.52, "Cs–Cl": 3.42}, "neighbours": {"Cs": "6 Cl at 3.42 Å", "Li": "6 Cl at 2.52 Å [LiCl₆ octahedron, angles 80 to 96°]", "Nb": "6 Cl at 2.42 Å [NbCl₆ octahedron, angles 84 to 96°]", "Cl": "1 Nb at 2.42 Å, 1 Li at 2.52 Å and 1 Cs at 3.42 Å"}, "shortest_distances_of_other_pairs_Å": {"Li–Nb": 3.73}, "lowest_mixture_of_other_formulas": [{"formula": "CsNbCl6", "space_group": "C2/c", "share_of_atoms": 0.356, "formation_energy_eV_per_atom": -1.857, "structure_is_from": "the Materials Project"}, {"formula": "Cs2NbCl6", "space_group": "I4/mmm", "share_of_atoms": 0.3, "formation_energy_eV_per_atom": -2.057, "structure_is_by_analogy": true}, {"formula": "LiCl", "space_group": "Fm-3m", "share_of_atoms": 0.222, "formation_energy_eV_per_atom": -2.126, "structure_is_from": "the Materials Project"}, {"formula": "Nb3Cl8", "space_group": "P-3m1", "share_of_atoms": 0.122, "formation_energy_eV_per_atom": -1.655, "structure_is_from": "the Materials Project"}], "energy_above_that_mixture_meV_per_atom": 68}, "structure": {"cell": {"a": 6.463, "c": 15.332}, "sites": [["Cs", "2b", 0, 0, 0], ["Li", "2c", "1/3", "2/3", 0.25], ["Nb", "2d", "2/3", "1/3", 0.25], ["Cl", "12i", 0.0116, 0.3771, 0.659]], "relaxed_in": "r²SCAN+rVV10", "before_relaxation": {"source": "a calculated one from the Alexandria database", "space_group": "P-31c", "cell": {"a": 6.66, "c": 15.441}, "sites": [["Cs", "2b", 0, 0, 0], ["Li", "2c", "1/3", "2/3", 0.25], ["Nb", "2d", "2/3", "1/3", 0.25], ["Cl", "12i", 0.0172, 0.3871, 0.6584]]}}, "notes_on_the_results": {"notes": ["Through its 6 Cl, Li shares edges with 3 Nb. Through its 6 Cl, Nb shares edges with 3 Li. That count leaves out Cs.", "The magnetic order is undecided, since the lowest states are too close to rank with confidence.", "The band gap is indirect, from a point near k = (0.33, 0.33, 0.33) to M. Both edges of the gap belong to the majority spin. The least direct gap within one spin lies at M. Here k is in the reciprocal axes of the conventional cell."], "on_the_method": {"known_error": "On compounds with a large volume per atom in our tests, it missed measured formation enthalpies by 0.06 eV per atom and volumes by 1.7% on average. Its competing phases and elements may have used any of our builds. Put on one zero, their energies agreed within 0.13 meV per atom in nine of ten, but about one magnetic run in fifty ended in another state."}}, "run_times": {"relaxation_and_ground_state": ["The learned potential PET-MAD, first guess at the structure, which DFT may not use (18 atoms): 9 s on 4 vCPUs (Intel Xeon).", "r²SCAN+rVV10 single point, 4 runs (18 atoms, 32 k-points): from 12 s (light settings) to 36 s (spin-polarised) on 4 vCPUs (Intel Xeon), summing to 90 s.", "r²SCAN+rVV10 single point, 7 runs (spin-polarised): from 13 s to 35 s (both of those: 36 atoms, 16 k-points, light settings) on 16 vCPUs (Intel Xeon), summing to 2.8 min.", "r²SCAN+rVV10 relaxation (18 atoms, 48 k-points, spin-polarised, 5 steps): 16 s on 16 vCPUs (Intel Xeon).", "r²SCAN+rVV10 single point with band energies, 3 runs (18 atoms, 108 k-points, spin-polarised): from 20 s (bands at 11 k-points) to 43 s (bands at 55 k-points) on 16 vCPUs (Intel Xeon), summing to 90 s.", "Together these used 80 vCPU-minutes."]}}